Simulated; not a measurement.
{"formula": "V2CoNi", "space_group": "P4/mmm", "property": "electric field gradients and quadrupole couplings", "method": {"name": "r²SCAN", "program": "our DFT code", "known_error": "In our tests on 74 crystals, none a known magnet or with a U, 83 quadrupole couplings lay typically 10% from the measured ones, but small ones can be far off, and in four salts with nearly degenerate d orbitals Fe's Mössbauer splittings were mostly 1.6 to 3 times too large."}, "notes": ["The gradients are for atoms at rest. Vzz is the tensor's principal value of largest size. A coupling is the size of eQVzz/h, for the isotope's tabulated quadrupole moment Q (Stone, IAEA, INDC(NDS)-0833, 2021).", "The gradient at Ni is less sure than the known error says. In our repeats of gradients over 0.3 × 10²¹ V/m² that passed our other checks, our DFT code's and VASP's sizes differed by over a quarter at 17 of 48 sites of Ni and 12 of 44 of Ir, against 4% of all others.", "The gradients are those of the magnetic state, whose order, uneven filling of the orbitals or slight distortion can give a site a gradient or an asymmetry that the structure's symmetry forbids. Where it makes a site's atoms differ, the largest is given. An NQR line leaves out the hyperfine field of that order, which would split it.", "The remaining notes are on the crystal's structure and ground state.", "r²SCAN puts the magnetic metals Cr, Fe and Co too low in energy beside many of their compounds, so one that has been made can seem unstable, most of all where that element is among its competing phases.", "r²SCAN can give a metal moments that are too large, or that the real one lacks, and can choose the wrong order."], "caution": "Some of these results are doubtful; see the notes after them.", "structure": {"cell": {"a": 3.6, "c": 3.58}, "sites": [["V", "2e", 0, 0.5, 0.5], ["Co", "1a", 0, 0, 0], ["Ni", "1c", 0.5, 0.5, 0]], "relaxed_in": "r²SCAN", "starting_structure": "a calculated one from the Alexandria database"}, "values": {"sites": {"V": {"Vzz_1e21_V_per_m2": 1.06, "asymmetry": 0.07, "Vzz_axis": "along c", "isotope": "51V", "quadrupole_coupling_size_MHz": 1.33, "highest_NQR_line_MHz": 0.284}, "Co": {"Vzz_1e21_V_per_m2": 0.22, "asymmetry": 0.0, "isotope": "59Co", "quadrupole_coupling_size_MHz": 2.23, "highest_NQR_line_MHz": 0.478}, "Ni": {"Vzz_1e21_V_per_m2": -0.43, "asymmetry": 0.0, "isotope": "61Ni", "quadrupole_coupling_size_MHz": 1.68, "highest_NQR_line_MHz": 0.84}}}, "ground_state": {"method": "r²SCAN", "program": "our DFT code", "energy_above_hull_meV_per_atom": 63, "magnetic_order": "antiferromagnetic"}, "notes_on_the_results": {"notes": ["By Löwdin's projections, V's d orbitals hold 4.03 electrons, and dxy + dx²−y² − (dxz + dyz)/2 − dz² is +0.21, with z along the axis of Vzz. These counts move charge from anions to cations, so they compare only between sites with like neighbours, and to about 0.03 electron. A positive imbalance makes Vzz more positive, but uneven p orbitals, which aren't counted, often outweigh it.", "At Co and Ni, a coarser mesh of k-points may change the gradient by up to a quarter, or by 0.04 × 10²¹ V/m² where it is small."]}, "run_times": {"this_property": ["Our DFT code, r²SCAN single point with electric field gradients, 2 runs (8 atoms, spin-polarised): 36 s (1,944 k-points) and 49 s (4,096 k-points) on 16 vCPUs (AMD EPYC).", "Our DFT code, r²SCAN single point (8 atoms, 2,352 k-points, spin-polarised): 38 s on 16 vCPUs (AMD EPYC).", "Together these used 33 vCPU-minutes."]}}